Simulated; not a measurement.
{"formula": "ScNbGe", "space_group": "I4/mmm", "property": "plasma frequency and Fermi velocity", "method": {"name": "r²SCAN", "program": "The DFT code and BoltzTraP2 26.3.1", "known_error": "In our tests on 28 metals, its plasma frequencies missed the measured ones by 13% in the median and were mostly too high, most of all in the magnets Fe and FeSn, at 1.7 and 2.6 times the measured."}, "notes": ["BoltzTraP2 interpolated the bands from 1530 irreducible k-points. The sums over the Fermi surface are at 300 K, without spin–orbit coupling. The plasma frequency is Drude's, unscreened. All electrons are taken to have one mean free path λ, which isn't calculated. Correlations that make electrons heavier are left out.", "These are the figures of the magnetic order that is given, and can change much with that order."], "caution": "The crystal's structure or ground state is in some doubt; see the notes after the results.", "values": {"plasma_frequency_eV": 3.18, "rms_fermi_velocity_1e5_m_per_s": 3.08, "resistivity_times_mean_free_path_1e-16_ohm_m2": 16.9, "lowest_plasma_frequency_eV": 2.08, "highest_plasma_frequency_eV": 3.61, "resistivity_times_mean_free_path_along_best_axis_1e-16_ohm_m2": 13.2, "resistivity_times_mean_free_path_along_worst_axis_1e-16_ohm_m2": 39.9}, "structure": {"cell": {"a": 3.886, "c": 14.991}, "sites": [["Sc", "4e", 0, 0, 0.1755], ["Nb", "4c", 0, 0.5, 0], ["Ge", "4e", 0, 0, 0.3653]], "relaxed_in": "r²SCAN", "starting_structure": "a calculated one from the Alexandria database"}, "ground_state": {"method": "r²SCAN", "program": "dft", "energy_above_hull_meV_per_atom": 20, "magnetic_order": "antiferromagnetic"}, "notes_on_the_results": {"notes": ["The plasma frequency is 3.61 eV in the ab plane and 2.08 along c, with a root mean square of 3.18. On their own k-mesh, these sums have 0.77 states per eV and atom at the Fermi level.", "The resistivity times λ is 13.2 × 10⁻¹⁶ Ω m² in the ab plane and 39.9 along c, with a harmonic mean of 16.9.", "The remaining notes are on the crystal's structure and ground state.", "The crystal lies 20 meV per atom above another structure of this formula, one from OQMD in space group P4/nmm.", "DFT often gives a metal weak moments that the real one lacks, so this one's may not be real."]}, "run_times": {"this_property": ["r²SCAN single point with band energies, 10 runs (12 atoms, 392 k-points, spin-polarised): from 23 s (bands at 45 k-points) to 65 s (bands at 765 k-points) on 16 vCPUs (AMD EPYC), summing to 7.8 min.", "BoltzTraP2, band interpolation and Boltzmann transport, 5 runs (12 atoms, 18 bands): from 3 s (45 irreducible k-points) to 25 s (1,530 irreducible k-points) on 4 vCPUs (Intel Xeon), summing to 45 s.", "Together these used 2.1 vCPU-hours."]}}